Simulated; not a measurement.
{"formula": "Sr3SbI3", "space_group": "Pm-3m", "property": "relaxed structure and formation energy", "method": {"name": "r²SCAN+rVV10", "program": "our DFT code"}, "notes": ["A learned potential took the relaxation's first steps, and DFT finished it. No distortion of lower symmetry was looked for, except any that an order of spins or orbitals brings, so the crystal may be unstable against one.", "The values with spin–orbit coupling rest on a further run, with no atom moved. All the others leave it out. In our tests on six compounds, our DFT code and VASP differed by 0.01 eV per atom on average in the coupling's effect on the formation energy.", "The hull is built from a list of measured and predicted phases of these elements, in the same method. Most of those were relaxed by a learned potential and then loosely by DFT, which in a few left the potential's cell as it was.", "The gap in r²SCAN+rVV10 is typically 20 to 30% too narrow, by our tests.", "With spin–orbit coupling a gap in r²SCAN+rVV10 is usually too narrow, so it needn't be nearer the real one than the gap without."], "values": {"formation_energy_eV_per_atom": -1.75, "energy_above_hull_meV_per_atom": 9, "cohesive_energy_eV_per_atom": 3.61, "band_gap_eV": 1.56, "gap_is_direct": true, "least_direct_gap_eV": 1.56, "density_g_per_cm3": 4.35, "volume_Å3_per_atom": 41.77, "magnetic_order": "none", "formation_energy_with_spin_orbit_eV_per_atom": -1.738, "band_gap_with_spin_orbit_eV": 1.39, "least_direct_gap_with_spin_orbit_eV": 1.39, "dimensions_of_bonding": 3, "is_polar": false, "nearest_neighbours_Å": {"Sr–I": 3.32, "Sr–Sb": 3.32}, "neighbours": {"Sr": "2 Sb at 3.32 Å and 4 I at 3.32 Å", "Sb": "6 Sr at 3.32 Å [octahedron]", "I": "4 Sr at 3.32 Å"}, "lowest_mixture_of_other_formulas": [{"formula": "Sr4SbI5", "space_group": "C2/m", "share_of_atoms": 0.714, "formation_energy_eV_per_atom": -1.806, "structure_is_from": "Alexandria"}, {"formula": "Sr2SbI", "space_group": "C2/c", "share_of_atoms": 0.286, "formation_energy_eV_per_atom": -1.586, "structure_is_from": "OQMD"}], "energy_above_that_mixture_meV_per_atom": -7}, "structure": {"cell": {"a": 6.637}, "sites": [["Sr", "3c", 0, 0.5, 0.5], ["Sb", "1b", 0.5, 0.5, 0.5], ["I", "3d", 0.5, 0, 0]], "relaxed_in": "r²SCAN+rVV10", "before_relaxation": {"source": "a calculated one from the Open Quantum Materials Database", "space_group": "Pm-3m", "cell": {"a": 6.704}, "sites": [["Sr", "3c", 0, 0.5, 0.5], ["Sb", "1b", 0.5, 0.5, 0.5], ["I", "3d", 0.5, 0, 0]]}}, "notes_on_the_results": {"notes": ["Through its 4 I, Sr shares corners with 12 Sr (Sr–I–Sr 90 to 180°). That count leaves out Sb.", "The formation energy is relative to fcc Sr (ferromagnetic in r²SCAN+rVV10, unlike the real metal; the moments lower that metal by about 8 meV per Sr atom), rhombohedral Sb and solid I₂.", "The crystal lies 9 meV per atom above another structure of this formula, one from the Materials Project in space group I4_132. That structure has a formation energy of −1.760 eV per atom and 42.1 Å³ per atom, and is listed with 28 atoms in its primitive cell. On its own mesh of k-points, that structure's gap is 1.9 eV in r²SCAN+rVV10.", "No moments survive from a start with parallel spins.", "The band gap is direct, at Γ."], "on_the_method": {"known_error": "On compounds with a large volume per atom in our tests, it missed measured formation enthalpies by 0.06 eV per atom and volumes by 1.7% on average. Its competing phases and elements may have used any of our builds. Put on one zero, their energies agreed within 0.13 meV per atom in nine of ten, but about one magnetic run in fifty ended in another state."}}, "run_times": {"relaxation_and_ground_state": ["The learned potential PET-MAD, first guess at the structure, which DFT may not use (7 atoms): 15 s on 4 vCPUs (AMD EPYC).", "Our DFT code, r²SCAN+rVV10 single point, 2 runs (7 atoms): 7 s (3×3×3 k-mesh) and 10 s (32 k-points, spin-polarised) on 4 vCPUs (Intel Xeon).", "Our DFT code, r²SCAN+rVV10 relaxation, 2 runs (7 atoms): 11 s (32 k-points, 4 steps) and 18 s (128 k-points, 3 steps) on 4 vCPUs (Intel Xeon).", "Our DFT code, r²SCAN+rVV10 single point with band energies, 2 runs (7 atoms, 32 k-points): 5 s (bands at 2 k-points) and 14 s (bands at 19 k-points) on 4 vCPUs (Intel Xeon).", "Our DFT code, r²SCAN+rVV10+SOC single point with band energies (7 atoms, 3×3×3 k-mesh, bands at 6 k-points): 15 s on 4 vCPUs (Intel Xeon).", "Our DFT code, r²SCAN+rVV10+SOC single point with band energies (7 atoms, 3×3×3 k-mesh, with a search for the band edges over many further k-points): 12 s on 16 vCPUs (Intel Xeon).", "Together these used 9.5 vCPU-minutes."]}}